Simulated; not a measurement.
{"formula": "KBePO4", "space_group": "Pna2_1", "property": "point defect", "of": {"defect": "C on O's site", "site": ["O", "4a", 0.009, 0.5914, 0.0126]}, "method": {"name": "DD-RSH-CAM supercell at one k-point, with the atoms held where r²SCAN left them after a search in PBEsol, and corrected for its size", "program": "VASP 6.6.1, with our DFT code for the band gap and the permittivities, and pydefect 0.10.1 for the correction", "known_error": "Four deep acceptors' levels were 0.4 to 1.2 eV deeper than measured."}, "notes": ["Only the nearest neighbours are listed, so longer bonds may be left out.", "The remaining notes are on the crystal's structure and ground state.", "The gap in r²SCAN is typically 20 to 30% too narrow, by our tests."], "caution": "Some of these results are doubtful; see the notes after them.", "values": {"host_band_gap_eV": 10.13, "stable_charges": [2, 1, 0, -1, -2], "transition_levels": [{"charges": "+2/+1", "above_valence_band_eV": 3.54, "below_conduction_band_eV": 6.6}, {"charges": "+1/0", "above_valence_band_eV": 6.19, "below_conduction_band_eV": 3.95}, {"charges": "0/-1", "above_valence_band_eV": 6.38, "below_conduction_band_eV": 3.75}, {"charges": "-1/-2", "above_valence_band_eV": 8.38, "below_conduction_band_eV": 1.75}]}, "structure": {"cell": {"a": 8.342, "b": 8.503, "c": 4.93}, "sites": [["K", "4a", 0.0019, 0.2133, 0], ["Be", "4a", 0.1836, 0.4113, 0.5112], ["P", "4a", 0.191, 0.5813, 0.0126], ["O", "4a", 0.009, 0.5914, 0.0126], ["O", "4a", 0.241, 0.2388, 0.6096], ["O", "4a", 0.2474, 0.043, 0.2255], ["O", "4a", 0.2486, 0.4513, 0.2085]], "relaxed_in": "r²SCAN", "starting_structure": "a measured one from the Crystallography Open Database"}, "ground_state": {"method": "r²SCAN", "program": "our DFT code", "energy_above_hull_meV_per_atom": 0, "magnetic_order": "none"}, "notes_on_the_results": {"notes": ["Charges from +2 to −2 were calculated, in a supercell of 56 atoms whose images lie 9.7 Å apart. There, at one mean-value k-point, away from Γ, VASP relaxed 17 defect structures with PBEsol, and then, with r²SCAN, the best at each charge that the defect held. A relaxation stops, often at its first step in the second functional, once it is predicted to gain under 4 meV more in the first or 8 meV in the second, and that gain is counted. One that runs out of steps may have up to 50 meV left. The size correction (after Kumagai and Oba) uses a static permittivity of 6.0 to 7.0 by axis. Of three sites it is on the one that is lowest at a charge of −2, by 0.04 and 0.22 eV in PBEsol. Its other charges were started only there, and on another site its levels may differ. Of the four sites that O has, only three were calculated.", "VASP then ran DD-RSH-CAM on five of the defect's structures and on the perfect cell, with the atoms held. Those are the states that were stable in r²SCAN or might become so, and the hybrid hasn't tested any other charge. The valence-band top is the perfect cell's highest level, moved by r²SCAN's step from its k-point to the true top, and the gap of 10.1 eV is DD-RSH-CAM's by our DFT code. DD-RSH-CAM's share of exact exchange falls from 100% at short range to 42% at long range, which is the inverse of the crystal's electronic permittivity, and is half way between at 0.3 Å.", "As the Fermi level rises through the gap, the defect's charge goes from +2 to +1, then 0, then −1, then −2. (+2/+1) lies 3.54 eV above the valence-band top and 6.60 eV below the conduction-band bottom. (+1/0) lies 6.19 eV above the valence-band top and 3.95 eV below the conduction-band bottom. (0/−1) lies 6.38 eV above the valence-band top and 3.75 eV below the conduction-band bottom. (−1/−2) lies 8.38 eV above the valence-band top and 1.75 eV below the conduction-band bottom.", "Counting from the valence-band top, the study from r²SCAN's energies, in HSE06's gap of 7.2 eV, has (+2/+1) at 1.61 eV; (+1/0) at 3.99 eV; (0/−1) at 4.27 eV; (−1/−2) at 6.07 eV. That puts (+2/+1) 5.59 eV, (+1/0) 3.22 eV, (0/−1) 2.93 eV and (−1/−2) 1.13 eV below HSE06's conduction-band bottom.", "At a charge of −2, it has 1 P at 1.59 Å and 1 Be at 1.66 Å, where O had 1 P at 1.52 Å and 1 Be at 1.61 Å, and lies 0.4 Å off the site, and 2 O atoms have moved 0.6 to 0.7 Å off their sites. At a charge of −1, with one unpaired electron and 69% of the atoms' spin on one C, it has 1 P at 1.66 Å and 1 Be at 1.72 Å, where O had 1 P at 1.52 Å and 1 Be at 1.61 Å, and lies 0.4 Å off the site. At a charge of 0, it has 1 O at 1.60 Å, 1 P at 1.70 Å and 1 Be at 1.74 Å, where O had 1 P at 1.52 Å and 1 Be at 1.61 Å, and lies 0.6 Å off the site. At a charge of +1, with one unpaired electron and 69% of the atoms' spin on one C, it has 1 O at 1.45 Å and 1 Be at 1.80 Å, where O had 1 P at 1.52 Å and 1 Be at 1.61 Å (of which 1 P is now 1.78 Å away), and lies 0.7 Å off the site, and one O atom has moved 0.8 Å towards the defect's site. At a charge of +2, it has 1 O at 1.31 Å, where O had 1 P at 1.52 Å and 1 Be at 1.61 Å (of which 1 Be is now 1.86 Å away and 1 P is now 1.85 Å away), and lies 0.8 Å off the site, and one O atom has moved 0.9 Å towards the defect's site.", "At a charge of +2, DD-RSH-CAM leaves a force of 1.7 eV/Å, net of any in the perfect cell, on an atom, so that state might gain up to some tenths of an eV by relaxing.", "The charge 0 is stable by only 0.09 eV, which is within this method's error, so it may not be stable at all. In our tests on nine oxides of Zn, Cd or main-group metals, DD-RSH-CAM's gap was always wider than the measured one, by 0.7 eV on average. So this gap may be too wide, and levels may lie nearer one edge or both than is given."]}, "run_times": {"this_property": ["Our DFT code, r²SCAN DFPT permittivity and Born charges with their ground state (28 atoms, 24 k-points, further k-points of its own for the field's response): 17 s on 16 vCPUs (AMD EPYC).", "Our DFT code, RPA@r²SCAN dielectric matrix at one q-point with its ground state (28 atoms, 2 k-points, 1,459 empty bands, 150 eV screening cutoff): 43 s on 16 vCPUs (Intel Xeon).", "Our DFT code, DD-RSH-CAM single point (28 atoms, 16 k-points): 57 s on 16 vCPUs (AMD EPYC).", "Our DFT code, r²SCAN single point (28 atoms, 24 k-points): 12 s on 4 vCPUs (AMD EPYC).", "Our DFT code, HSE06 single point (28 atoms, 16 k-points): 62 s on 16 vCPUs (AMD EPYC).", "Our DFT code, r²SCAN single point with band energies (28 atoms, 54 k-points, bands at 4 k-points): 21 s on 4 vCPUs (AMD EPYC).", "Our DFT code, r²SCAN DFPT Γ-point phonons, permittivity and Born charges with their ground state (28 atoms, 24 k-points, further k-points of its own for the field's response): 67 s on 16 vCPUs (AMD EPYC).", "pydefect, finite-size charge corrections, 22 runs: 2 to 3 s each on 4 vCPUs (AMD EPYC), summing to 53 s.", "Its runs, timed or not, include those on the perfect crystal, and the semilocal search for the defect's structures."]}}